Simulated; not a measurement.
{"formula": "Ca2ScTaO6", "space_group": "P2_1/m", "property": "electric field gradients and quadrupole couplings", "method": {"name": "r²SCAN", "program": "dft", "known_error": "In our tests on 74 crystals, 83 quadrupole couplings of various elements lay typically 10% from the measured ones, and within 25% four times in five, though small ones can be far off."}, "notes": ["The gradients are for atoms at rest. Vzz is the tensor's principal value of largest size. A coupling is the size of eQVzz/h, for the isotope's tabulated quadrupole moment Q (Stone, IAEA, INDC(NDS)-0833, 2021). A site's number counts its element's sites in the structure's order.", "Spin–orbit coupling is left out, which can move the gradients at and beside Ta. In our tests it moved some heavy elements' by next to nothing, and Bi's in Bi₂Se₃ by over half.", "The remaining notes are on the crystal's structure and ground state.", "In a wide-gap oxide of Ti, V, Nb, Ta, Mo or W, the gap in r²SCAN is typically 0 to 15% below the measured edge of absorption, by our tests."], "caution": "The crystal's structure or ground state is in some doubt; see the notes after the results.", "values": {"sites": {"Ca1": {"Vzz_1e21_V_per_m2": -3.19, "asymmetry": 0.02, "isotope": "43Ca", "quadrupole_coupling_size_MHz": 3.15, "highest_NQR_line_MHz": 0.674}, "Ca2": {"Vzz_1e21_V_per_m2": -2.13, "asymmetry": 0.2, "isotope": "43Ca", "quadrupole_coupling_size_MHz": 2.1, "highest_NQR_line_MHz": 0.449}, "Sc": {"Vzz_1e21_V_per_m2": -5.17, "asymmetry": 0.14, "Vzz_axis": "towards a neighbouring O", "isotope": "45Sc", "quadrupole_coupling_size_MHz": 27.5, "highest_NQR_line_MHz": 5.89}, "Ta": {"Vzz_1e21_V_per_m2": 26.6, "asymmetry": 0.16, "isotope": "181Ta", "quadrupole_coupling_size_MHz": 2036, "highest_NQR_line_MHz": 435}, "O1": {"Vzz_1e21_V_per_m2": 2.95, "asymmetry": 0.2, "isotope": "17O", "quadrupole_coupling_size_MHz": 1.82, "highest_NQR_line_MHz": 0.543}, "O2": {"Vzz_1e21_V_per_m2": -1.17, "asymmetry": 0.51, "isotope": "17O", "quadrupole_coupling_size_MHz": 0.724, "highest_NQR_line_MHz": 0.208}, "O3": {"Vzz_1e21_V_per_m2": 1.62, "asymmetry": 0.71, "isotope": "17O", "quadrupole_coupling_size_MHz": 1.0, "highest_NQR_line_MHz": 0.278}, "O4": {"Vzz_1e21_V_per_m2": 0.8, "asymmetry": 0.77, "isotope": "17O", "quadrupole_coupling_size_MHz": 0.494, "highest_NQR_line_MHz": 0.136}}}, "structure": {"cell": {"a": 5.5, "b": 7.823, "c": 5.678, "beta": 90.21}, "sites": [["Ca", "2e", 0.0137, 0.25, 0.4396], ["Ca", "2e", 0.4945, 0.25, 0.9561], ["Sc", "2a", 0, 0, 0], ["Ta", "2d", 0.5, 0, 0.5], ["O", "2e", 0.5955, 0.25, 0.5306], ["O", "2e", 0.9008, 0.25, 0.0382], ["O", "4f", 0.2103, 0.0503, 0.6904], ["O", "4f", 0.3115, 0.0505, 0.2121]], "relaxed_in": "r²SCAN", "starting_structure": "a calculated one from the Open Quantum Materials Database"}, "ground_state": {"method": "r²SCAN", "program": "dft", "energy_above_hull_meV_per_atom": 23, "magnetic_order": "none"}, "notes_on_the_results": {"notes": ["Among the atoms of Sc, Vzz lies along 2 different directions.", "The remaining notes are on the crystal's structure and ground state.", "The crystal lies 23 meV per atom above another structure of this formula, one from the Materials Project in space group P2_1/c."]}, "run_times": {"this_property": ["r²SCAN single point with electric field gradients (20 atoms, 150 k-points): 10 s on 16 vCPUs (AMD EPYC)."]}}